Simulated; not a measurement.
{"formula": "SrFeAl4", "space_group": "Pmma", "property": "magnetic ground state among collinear orders", "method": {"name": "r²SCAN", "program": "dft", "known_error": "On metals of V to Ni other than oxides and halides in our tests, it told rightly whether a magnet has a net moment or is an antiferromagnet in 82 of 96, made strong magnets' net moments 14% too large on average, and gave moments to 13 of 22 that have no magnetic order. Its competing phases and elements may have used any of our builds. Put on one zero, their energies agreed within 0.13 meV per atom in nine of ten, but about one magnetic run in fifty ended in another state."}, "notes": ["The moments are spins alone, and a site's is that within a sphere whose radius is about 0.4 of its atom's shortest bond.", "r²SCAN puts the magnetic metals Cr, Fe and Co too low in energy beside many of their compounds, so one that has been made can seem unstable, most of all where that element is among its competing phases.", "Plain r²SCAN's moments in the antiferromagnetic metals that we tested were about right where the measured ones are large, but 1 to 2 μB too high where those are about 2 μB or less. Plain r²SCAN also gives moments, small or large, to many metals that have no magnetic order."], "caution": "Some of these results are doubtful; see the notes after them.", "structure": {"cell": {"a": 7.909, "b": 3.949, "c": 7.438}, "sites": [["Sr", "2e", 0.25, 0, 0.397], ["Fe", "2e", 0.25, 0, 0.8294], ["Al", "2a", 0, 0, 0], ["Al", "2f", 0.25, 0.5, 0.0513], ["Al", "4j", 0.0712, 0.5, 0.7312]], "relaxed_in": "r²SCAN", "starting_structure": "a calculated one from the Alexandria database"}, "values": {"magnetic_order": "antiferromagnetic", "kind_of_order_is_decided_in_this_method": true, "net_moment_μB_per_formula_unit": 0.0, "site_moments_μB": {"Fe": [1.64, -1.64]}, "list_of_orders": [{"order": "spins opposed in all of the Fe–Fe pairs at 3.97 Å, none at 4.68 Å, none at 6.25 Å and 2/3 at 7.41 Å", "energy_meV_per_magnetic_atom": -15.5}, {"order": "the ground state's order (spins opposed in none of the Fe–Fe pairs at 3.97 Å, all at 4.68 Å, none at 6.25 Å and 1/3 at 7.41 Å)", "energy_meV_per_magnetic_atom": -15.1}, {"order": "spins opposed in none of the Fe–Fe pairs at 3.97 Å, all at 4.68 Å, all at 6.25 Å and 2/3 at 7.41 Å", "energy_meV_per_magnetic_atom": -3.9}, {"order": "parallel spins", "energy_meV_per_magnetic_atom": 0}]}, "ground_state": {"method": "r²SCAN", "program": "dft", "energy_above_hull_meV_per_atom": 50}, "notes_on_the_results": {"notes": ["By their coarse meshes of k-points, the list's energies can be several meV off.", "Spins are parallel out to 3.95 Å, and opposed in all of the Fe–Fe pairs at 4.70 Å and in all at 6.14 Å. The spins form (001) layers 2.5 to 4.9 Å apart, two up and two down.", "This is the lowest state found from 18 collinear starts. The list's distances and energies, per Fe, are from rougher runs with fewer k-points, on the structure relaxed from parallel spins. With the two compared states relaxed and with the full k-points, this state lies 12.2 meV per Fe below parallel spins. The order that is lowest in the list has no final run to set against this one, so the pattern of the opposed spins is in doubt. The list leaves out further states, from +10.2 up."]}}